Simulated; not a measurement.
{"formula": "ZnSc2F8", "space_group": "C2/m", "property": "Bader charges", "method": {"name": "r²SCAN, with Bader's analysis of the density", "program": "our DFT code", "known_error": "In our tests on over 100 crystals, our DFT code's and VASP's mean charges of an element differed by 0.01 e in the median, and by about 0.3 e at most, in perchlorates, where our DFT code's match a calculation with all the electrons."}, "notes": ["A Bader charge is not an oxidation state: in a salt it's usually smaller, and in an alloy it also counts how the atoms share the space.", "Our own script averages the atoms' charges, and gives any maximum of the density on a bond between two like atoms of a non-metal or metalloid to those atoms.", "The remaining notes are on the crystal's structure and ground state.", "The gap of a halide in r²SCAN is typically 25 to 35% too narrow, by our tests."], "values": {"mean_charges_e": {"Zn": 1.56, "Sc": 2.27, "F": -0.76}, "mean_basin_volumes_Å3": {"Zn": 8.7, "Sc": 8.2, "F": 13.5}}, "structure": {"cell": {"a": 8.576, "b": 6.507, "c": 4.941, "beta": 104.93}, "sites": [["Zn", "2a", 0, 0, 0], ["Sc", "4i", 0.3203, 0, 0.5704], ["F", "4i", 0.155, 0, 0.7827], ["F", "4i", 0.435, 0, 0.249], ["F", "8j", 0.1481, 0.1958, 0.2894]], "relaxed_in": "r²SCAN", "starting_structure": "a calculated one from the Alexandria database"}, "ground_state": {"method": "r²SCAN", "program": "our DFT code", "energy_above_hull_meV_per_atom": 35, "magnetic_order": "none"}, "run_times": {"this_property": ["Our DFT code, r²SCAN single point with Bader charges (11 atoms, 324 k-points): 19 s on 4 vCPUs (AMD EPYC)."]}}